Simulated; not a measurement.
{"formula": "TlRaIO6", "space_group": "P312", "property": "relaxed structure and formation energy", "method": {"name": "r²SCAN", "program": "our DFT code", "known_error": "On oxides and halides in our tests, it missed measured formation enthalpies by 0.07 eV per atom and volumes by 1% on average."}, "notes": ["A learned potential took the relaxation's first steps, and DFT finished it. No distortion of lower symmetry was looked for, except any that an order of spins or orbitals brings, so the crystal may be unstable against one.", "The values with spin–orbit coupling rest on a further run, with no atom moved. All the others leave it out. In our tests on six compounds, our DFT code and VASP differed by 0.01 eV per atom on average in the coupling's effect on the formation energy.", "The hull is built from a list of measured and predicted phases of these elements, in the same method. Most of those were relaxed by a learned potential and then loosely by DFT, which in a few left the potential's cell as it was.", "Without spin–orbit coupling, which lowers free atoms of Tl, Pb, Bi and Po, the cohesive energy is too high.", "Our list of phases has no other structure of this formula, so none was compared.", "Nearly all the compounds of Ra from which the hull is built are copies of like elements' compounds, so a missing competing phase is likelier than usual.", "Radium has no stable isotope, so this crystal is radioactive.", "The gap in r²SCAN is typically 20 to 30% too narrow, by our tests."], "structure": {"cell": {"a": 5.593, "c": 5.794}, "sites": [["Tl", "1a", 0, 0, 0], ["Ra", "1d", "1/3", "2/3", 0.5], ["I", "1e", "2/3", "1/3", 0], ["O", "6l", 0.3819, 0.0691, 0.8091]], "relaxed_in": "r²SCAN", "before_relaxation": {"source": "a guess, made by putting other elements into another crystal's structure, with its cell estimated from like compounds, by learned potentials and a fit to DFT's volumes", "space_group": "P312", "cell": {"a": 5.623, "c": 5.67}, "sites": [["Tl", "1a", 0, 0, 0], ["Ra", "1d", "1/3", "2/3", 0.5], ["I", "1e", "2/3", "1/3", 0], ["O", "6l", 0.38, 0.0707, 0.8025]]}}, "values": {"formation_energy_eV_per_atom": -1.175, "energy_above_hull_meV_per_atom": 0, "cohesive_energy_eV_per_atom": 3.6, "band_gap_eV": 2.1, "gap_is_direct": false, "least_direct_gap_eV": 2.12, "density_g_per_cm3": 6.91, "volume_Å3_per_atom": 17.44, "magnetic_order": "none", "formation_energy_with_spin_orbit_eV_per_atom": -1.154, "band_gap_with_spin_orbit_eV": 2.06, "least_direct_gap_with_spin_orbit_eV": 2.11, "dimensions_of_bonding": 3, "is_polar": false, "nearest_neighbours_Å": {"I–O": 1.9, "Tl–O": 2.26, "Ra–O": 2.78}, "neighbours": {"Tl": "6 O at 2.26 Å", "Ra": "6 O at 2.78 Å [RaO₆ octahedron, angles 83 to 104°]", "I": "6 O at 1.90 Å [IO₆ octahedron, angles 87 to 95°]", "O": "1 I at 1.90 Å, 1 Tl at 2.26 Å (I–O–Tl 102°) and 1 Ra at 2.78 Å"}, "lowest_mixture_of_other_formulas": [{"formula": "Tl6IO12", "space_group": "R-3", "share_of_atoms": 0.352, "formation_energy_eV_per_atom": -0.712, "structure_is_from": "Alexandria"}, {"formula": "Ra5I2O12", "space_group": "Pnma", "share_of_atoms": 0.308, "formation_energy_eV_per_atom": -1.982, "structure_is_by_analogy": true}, {"formula": "Ra(IO3)2", "space_group": "C2/c", "share_of_atoms": 0.271, "formation_energy_eV_per_atom": -1.111, "structure_is_by_analogy": true}, {"formula": "O2", "space_group": "C2/m", "share_of_atoms": 0.069, "formation_energy_eV_per_atom": -0.028, "structure_is_from": "the Materials Project"}], "energy_above_that_mixture_meV_per_atom": -12}, "notes_on_the_results": {"notes": ["Through its 6 O, Tl shares edges with 3 I, and corners with 6 Ra. Through its 6 O, Ra shares corners with 6 Tl and 6 I. Through its 6 O, I shares edges with 3 Tl, and corners with 6 Ra.", "The formation energy is relative to hcp Tl, bcc Ra, solid I₂ and O₂ molecules.", "The relaxed crystal is itself among the listed phases, one built by analogy with a form of TlBaIO₆.", "No moments survive from a start with parallel spins.", "The band gap is indirect, from a point near k = (0.34, 0.32, 0.28) to Γ. The least direct gap lies at Γ. Here k is in the reciprocal axes of the conventional cell."]}, "run_times": {"relaxation_and_ground_state": ["The learned potential PET-MAD, first guess at the structure, which DFT may not use (9 atoms): 10 s on 4 vCPUs (AMD EPYC).", "Our DFT code, r²SCAN single point, 3 runs (9 atoms): from 10 s (4×4×4 k-mesh) to 29 s (4×4×4 k-mesh, spin-polarised) on 4 vCPUs (Intel Xeon), summing to 67 s.", "Our DFT code, r²SCAN relaxation (9 atoms, 4×4×4 k-mesh, 6 steps): 52 s on 4 vCPUs (Intel Xeon).", "Our DFT code, r²SCAN single point with band energies, 3 runs (9 atoms, 4×4×4 k-mesh): from 14 s (bands at 27 k-points) to 27 s (bands at 67 k-points) on 4 vCPUs (Intel Xeon), summing to 57 s.", "Our DFT code, r²SCAN+SOC single point with band energies (9 atoms, 4×4×4 k-mesh, bands at 11 k-points): 51 s on 4 vCPUs (Intel Xeon).", "Together these used 16 vCPU-minutes."]}}